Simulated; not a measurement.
{"formula": "MgPd4Au", "space_group": "Cmmm", "property": "optical response and colour of a metal", "method": {"name": "r²SCAN", "program": "dft", "known_error": "In our tests on 21 metals, its reflectance near 633 nm missed the measured one by 4 percentage points in the median, but by 19 to 28 in copper, TiN and AuAl₂, and in an earlier test by 38 in VN."}, "notes": ["The spectrum is that of independent particles, without local fields or spin–orbit coupling. The free electrons' damping isn't calculated, but taken as 0.1 eV. The transitions between bands are smeared by 0.1 eV, and their lifetimes, which would smooth peaks and dips, are left out.", "A reflectance is a flat surface's at normal incidence, and the colour is that of its mirror reflection in daylight. They and ε are means over polarisations. The film is free-standing and has that mean ε, and the sunlight is AM1.5G. The sphere is far smaller than the wavelength, and a value for a range is a mean over photon energy.", "The lowest plasmon is taken as the first energy at which ε₁ rises through zero with an ε₂ under 2, or under 5 if that zero is sharp."], "structure": {"cell": {"a": 3.968, "b": 11.774, "c": 3.974}, "sites": [["Mg", "2a", 0, 0, 0], ["Pd", "4i", 0, 0.3331, 0], ["Pd", "4j", 0, 0.1677, 0.5], ["Au", "2c", 0.5, 0, 0.5]], "relaxed_in": "r²SCAN", "starting_structure": "a calculated one from the Alexandria database"}, "values": {"unscreened_plasma_energy_of_free_electrons_eV": 5.11, "least_unscreened_plasma_energy_over_polarisations_eV": 4.95, "polarisation_of_plasmon_and_onset": "none, as they are those of the mean ε", "lowest_plasmon_eV": null, "interband_onset_eV": null, "reflectance_percent": {"450 nm": 55, "550 nm": 60, "633 nm": 63, "650 nm": 64}, "permittivity_at_633_nm": {"ε1": -8.2, "ε2": 17}, "interband_ε2": {"0.5 eV": 79, "0.75 eV": 58, "1 eV": 37, "1.25 eV": 29, "1.5 eV": 24, "2 eV": 17, "3 eV": 9.9, "5 eV": 5.0}, "plasmonic_quality_−ε1/ε2_at_633_nm": 0.47, "colour_CIELAB": {"L*": 82, "a*": 0, "b*": 5, "C*": 5}, "sunlight_absorbed_by_an_opaque_piece_percent": 33, "daylight_through_a_10_nm_film_percent": 27, "width_of_hyperbolic_range_eV": 0.0, "absorption_of_a_small_sphere_in_water_um2_per_um3": {"400 to 700 nm": 20, "700 to 1350 nm": 4.4}, "mean_interband_ε2_from_800_to_2500_nm": 43}, "ground_state": {"method": "r²SCAN", "program": "dft", "energy_above_hull_meV_per_atom": 1, "magnetic_order": "none"}, "notes_on_the_results": {"notes": ["The free electrons' plasma energy is 5.11 eV (5.2 along a, 5.1 along b and 5.0 along c). The mean ε₁ first rises through zero at 7.02 eV, but with an ε₂ of 2.8 that is too damped to count as a plasmon. With such a loss a zero counts only if its width is under a fifth of its energy, and this one's width is more than that energy. The mean ε has no plasmon up to 24 eV.", "The mean ε₂ of the transitions between bands is already over 1 at 0.3 eV, the lowest energy that is looked at, so no onset is given.", "At 633 nm, depending on the polarisation, it reflects 65% along a, 62% along b and 62% along c, a contrast of 3 points.", "The absorption of a small sphere of it in water has no strong, clear peak between 0.5 and 5 eV, but rises to 99 μm² per μm³ by 5 eV. The sphere's plasmon needs ε₁ near −3.5 and a small ε₂.", "From 6.69 eV to 7.38 eV, ε₁ is negative for one polarisation and positive for another. But to count as hyperbolic it has to be larger in size than ε₂ in both, and no such range is 0.05 eV wide. Within that stretch it comes nearest at 6.96 eV, where ε is 0.07 + 2.9i along a, −0.32 + 2.4i along b and 0.18 + 3.0i along c."]}, "run_times": {"this_property": ["r²SCAN single point with independent-particle optics (6 atoms, 648 k-points, 49 empty bands, k·p interpolation between the k-points): 32 min on 4 vCPUs (AMD EPYC)."]}}